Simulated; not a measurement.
{"formula": "CuSiO3·H2O", "space_group": "R-3", "property": "relaxed structure and ground state", "method": {"name": "PBEsol", "program": "dft", "in_general": "The crystal is relaxed with density functional theory in a plane-wave PAW code, using PBEsol, a GGA functional, with spin. DFT starts from a learned potential's guess (PET-MAD or PET-OMat) where that lies near the starting structure, and from the starting structure too where the guess goes far. A few collinear magnetic orders are tried wherever a moment survives, and the relaxation keeps the starting symmetry unless such an order lowers it. All this is at 0 K, for perfectly ordered crystals, without zero-point energy, spin–orbit coupling, a Hubbard U or long-range dispersion forces."}, "structure": {"cell": {"a": 14.571, "c": 7.732}, "sites": [["Cu", "18f", 0.0013, 0.4056, 0.4314], ["H", "18f", 0.0277, 0.1511, 0.9661], ["H", "18f", 0.0606, 0.886, 0.1903], ["Si", "18f", 0.0401, 0.8233, 0.5428], ["O", "18f", 0.0176, 0.7168, 0.4378], ["O", "18f", 0.0472, 0.8668, 0.0666], ["O", "18f", 0.0662, 0.5584, 0.3841], ["O", "18f", 0.0733, 0.1808, 0.4139]], "relaxed_in": "PBEsol", "starting_structure": "a measured one from the Crystallography Open Database", "before_relaxation": {"space_group": "R-3", "cell": {"a": 14.566, "c": 7.778}, "sites": [["Cu", "18f", 0.0039, 0.4065, 0.437], ["H", "18f", 0.04, 0.146, 0.941], ["H", "18f", 0.053, 0.891, 0.18], ["Si", "18f", 0.0418, 0.8244, 0.5413], ["O", "18f", 0.0188, 0.7193, 0.4359], ["O", "18f", 0.0398, 0.8578, 0.0785], ["O", "18f", 0.0656, 0.5588, 0.3806], ["O", "18f", 0.0715, 0.1809, 0.4173]]}}, "values": {"volume_Å3_per_atom": 9.87, "density_g_per_cm3": 3.31, "formation_energy_eV_per_atom": -1.595, "band_gap_eV": 0.85, "least_direct_gap_eV": 0.85, "magnetic_order": "antiferromagnetic", "net_spin_moment_μB_per_formula_unit": 0.0, "largest_atomic_spin_moment_μB": 0.57}, "measured": ["Measured at an unlisted temperature: a = 14.566 Å and c = 7.778 Å (Ribbe et al., American Mineralogist 62, 807, 1977; COD 9000576). The relaxed volume is 0.5% smaller. In the measured cell, the relaxed fractional coordinates put every atom but H within 0.16 Å of its measured place, and every H within 0.30 Å. A measured place of H is often rough, above all where it was found with X-rays, which hardly see H and put it too near the atom that it is bonded to."], "notes_on_the_results": {"notes": ["Relaxed CuSiO₃·H₂O: space group R-3, 48 atoms in the primitive cell, 9.87 Å³ per atom, 3.31 g/cm³", "Neighbours: Cu has 5 O (4 at 1.93 to 1.97 and 1 at 2.45 Å) [1 more O at 2.84 Å]. H1 has 1 O at 1.02 Å, and faces 1 O at 1.58 Å (O–H···O 165°). H2 has 1 O at 0.99 Å, and faces 1 O at 1.85 Å (O–H···O 171°). Si has 4 O (1 at 1.62, 1 at 1.63 and 2 at 1.66 Å) [SiO₄ tetrahedron, angles 106 to 112°]. O1 and O3 have 1 Si at 1.62 to 1.63 Å and 2 Cu at 1.93 to 1.97 Å. O2 has 2 H at 0.99 and 1.02 Å (110° apart) and 1 Cu at 2.45 Å. O4 has 2 Si at 1.66 Å (128° apart). The shortest Cu–Cu distance is 2.97 Å, Si–Si 2.98 Å and Cu–Si 3.09 Å.", "DFT ends in this structure both from the starting structure and from a learned potential's guess.", "Formation energy: −1.595 eV per atom, from fcc Cu (space group Fm-3m), H₂ molecules, Si (space group Fd-3m) and O₂ molecules.", "Magnetism: antiferromagnetic, with no net moment. Spins are opposed in all of the Cu–Cu pairs at 2.97 Å and in all at 3.15 Å. The spins form (001) layers 1.1 to 1.5 Å apart, two up and two down. The moments within atomic spheres, whose radii are about 0.4 of each atom's shortest bond and so grow with it, are Cu ±0.57 μB.", "This is the lowest state found from 14 collinear starts. On the structure relaxed from parallel spins, rougher runs with fewer k-points give the states these energies in meV per Cu, by the share of Cu–Cu pairs that are opposed: this order (all at 2.95 Å and all at 3.15 Å), −29; none at 2.95 Å and all at 3.15 Å, −24; all at 2.95 Å and 2/3 at 3.15 Å, −22; 2/3 at 2.95 Å and 2/3 at 3.15 Å, −19.8; parallel, 0. With each relaxed and with the full k-points, this state lies 32 meV per Cu below parallel spins. The list leaves out further states, from −17.5 up.", "Band gap (PBEsol): 0.85 eV, direct. That is in the zone of the magnetic cell, which is twice as large as the crystal's primitive cell and folds its bands."]}, "run_times": {"this_calculation": ["The learned potential PET-MAD, first guess at the structure, which DFT may not use (48 atoms): 19 s on 4 vCPUs (Intel Xeon).", "PBEsol single point, 19 runs (spin-polarised): from 8 s (48 atoms, 3×3×3 k-mesh) to 42 s (48 atoms, 28 k-points, light settings) on 16 vCPUs, summing to 6.4 min.", "PBEsol single point (48 atoms, 28 k-points, light settings): 16 s on 4 vCPUs (Intel Xeon).", "PBEsol relaxation, 5 runs (spin-polarised): from 18 s (48 atoms, 3×3×3 k-mesh, 8 steps) to 75 s (96 atoms, 54 k-points, 2 steps) on 16 vCPUs, summing to 2.9 min.", "PBEsol single point with band energies, 2 runs (96 atoms, 54 k-points, spin-polarised): 48 s (bands at 6 k-points) and 3.3 min (bands at 26 k-points) on 16 vCPUs (AMD EPYC).", "Together these used 3.6 vCPU-hours."]}}